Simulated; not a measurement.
{"formula": "Mg3NiO4", "space_group": "Pm-3m", "property": "electric field gradients and quadrupole couplings", "method": {"name": "r²SCAN+U (U = 2.4 eV on Ni)", "program": "dft", "known_error": "In our tests on 74 crystals, none a known magnet or with a U, 83 quadrupole couplings lay typically 10% from the measured ones, but small ones can be far off, and in four salts with nearly degenerate d orbitals Fe's Mössbauer splittings were mostly 1.6 to 3 times too large."}, "notes": ["The gradients are for atoms at rest. Vzz is the tensor's principal value of largest size. A coupling is the size of eQVzz/h, for the isotope's tabulated quadrupole moment Q (Stone, IAEA, INDC(NDS)-0833, 2021). A site's number counts its element's sites in the structure's order.", "The gradients are those of the magnetic state, whose order, uneven filling of the orbitals or slight distortion can give a site a gradient or an asymmetry that the structure's symmetry forbids. Where it makes a site's atoms differ, the largest is given. An NQR line leaves out the hyperfine field of that order, which would split it.", "The remaining notes are on the crystal's structure and ground state.", "In our tests on oxides of divalent Mn or Ni, the gap in r²SCAN with a U was mostly too narrow, by up to 1.8 eV.", "r²SCAN+U can choose the wrong magnetic order, or give one to a crystal that really has none."], "values": {"sites": {"Mg": {"Vzz_1e21_V_per_m2": -0.105, "asymmetry": 0.0, "Vzz_axis": "along ⟨100⟩ (towards a neighbouring O)", "isotope": "25Mg", "quadrupole_coupling_size_MHz": 0.506, "highest_NQR_line_MHz": 0.152}, "Ni": {"Vzz_1e21_V_per_m2": 0.0}, "O1": {"Vzz_1e21_V_per_m2": 0.0}, "O2": {"Vzz_1e21_V_per_m2": 5.28, "asymmetry": 0.0, "isotope": "17O", "quadrupole_coupling_size_MHz": 3.27, "highest_NQR_line_MHz": 0.98}}}, "structure": {"cell": {"a": 4.201}, "sites": [["Mg", "3c", 0, 0.5, 0.5], ["Ni", "1a", 0, 0, 0], ["O", "1b", 0.5, 0.5, 0.5], ["O", "3d", 0.5, 0, 0]], "relaxed_in": "r²SCAN+U (U = 2.4 eV on Ni)", "starting_structure": "a calculated one from the Materials Project"}, "ground_state": {"method": "r²SCAN+U", "program": "dft", "energy_above_hull_meV_per_atom": 0, "magnetic_order": "antiferromagnetic"}, "run_times": {"this_property": ["r²SCAN+U single point with electric field gradients (16 atoms, 7×7×7 k-mesh, spin-polarised): 9 s on 4 vCPUs (AMD EPYC)."]}}